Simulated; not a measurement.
{"title": "Diffusion of Cu through Rh, by vacancies", "series": ["Cu in elemental metals, on the host's site", "Guests in Rh, on the host's site"], "method": "Plane-wave PAW DFT in our DFT code, in a neutral periodic cell of the ideal crystal, of fixed size, at 0 K, with no zero-point energy or spin–orbit coupling. The learned potential PET-OMat-S 1.0 proposed starting structures, and gives none of the values. r²SCAN relaxed them with quicker settings: a 2×2×2 k-mesh, a smearing of 0.2 eV, coarser grids, larger cores for a host's late metals, and plane waves that fade out around 390 eV. r²SCAN's energies are single points at those structures, on a 6×6×6 mesh (interpolated from a coarser one) with that cutoff at 450 eV and a search for lower electronic and magnetic states, and are extrapolated from a smearing of 0.1 eV to none. PBEsol, RPBE and optB86b-vdW gave single points on the coarse mesh, with spin only where r²SCAN has moments and with those structures stretched to each one's own lattice, and take r²SCAN's correction for the mesh.", "search": "The potential found 4 forms and tried 25 paths between them. r²SCAN then made 5 relaxations, screened the saddles that could matter by single points, and made 4 climbing-image elastic bands, from bent starts. No saddle's vibrations were calculated. The search allows one vacancy, within 4.9 Å of the guest, and at most one host atom on a wrong site, so it leaves out clusters of vacancies. This is diffusion through the perfect lattice, while in a real film grain boundaries are often much faster.", "definitions": "The migration barrier is the highest saddle of the lowest path found on which the guest can travel without end, over the defect's lowest form. The pair has to travel as a whole, so the vacancy must also get round the guest, or leave it and come back. A binding energy is positive where the two attract. The activation energies are the highest saddle over the lone guest on its site, with and without the cost of making the vacancy, and hold at low temperature while few guests are paired. But where a vacancy costs less than the binding energy, most guests on these sites are paired in equilibrium, so the one with equilibrium vacancies counts from the pair, and equals the migration barrier. Clusters aren't allowed for. A guest that prefers another sort of site has to pay that difference too. A removed host atom joins the host. A relaxation volume is by how much the defect would swell a free crystal, and directions are on the conventional cell's three axes.", "known_errors": "Against measurements, the main method's activation energies were 7% off on average (0.23 eV, and at worst 32% too low, for Pt in Pt) for self-diffusion in 9 metals, and 6% off on average (0.22 eV, and at worst 17% too high, for Al in Zr) for 14 solutes in Ni, W, Ti and Zr. Differences between guests in one host were off by 0.28 eV, which is 74% of their mean size, and 10 of the 11 over 0.3 eV had the right sign. That misses our mark for the differences. The barrier wasn't checked apart from the other terms. In tests, a final mesh 1.6 times as dense moved 9 barriers by 0.01 eV on average (0.4% of their size, and 0.03 eV at most), and 21 vacancies' formation energies by 0.03 eV on average (1.4% of their size, and 0.13 eV at most). Cells of twice the size moved 14 barriers by 0.09 eV on average (3.0% of their size, and 0.39 eV at most), and 12 vacancies' formation energies by 0.07 eV on average (2.3% of their size, and 0.29 eV at most). VASP in our DFT code's place moved 7 barriers by 0.01 eV on average (0.3% of their size, and 0.02 eV at most), and 4 vacancies' formation energies by 0.01 eV on average (0.3% of their size, and 0.02 eV at most). The search can miss a lower path or form. Of 53 routes that a test searched again, twice as hard and with other potentials, 4 ended with a saddle or a resting form over 0.1 eV lower, and 2 with one that much higher, by up to 23% of the barrier. Binding energies are less sure in proportion. The denser mesh moved 7 of them by 0.03 eV on average (9% of their size, and 0.06 eV at most), and the larger cells moved 10 by 0.04 eV (10%, and 0.14 eV at most).", "host": {"name": "Rh", "structure": "face-centred cubic", "space_group": "Fm-3m (225)", "r²SCAN lattice constants, Å": [3.801, 3.801, 3.801], "r²SCAN bulk modulus, GPa": 280, "supercell": "108 sites, at least 11.4 Å from their images"}, "values": {"migration barrier, eV": {"r²SCAN": 1.65, "PBEsol": 1.84, "RPBE": 1.54, "optB86b-vdW": 1.67}, "vacancy's formation energy, eV": {"r²SCAN": 1.84, "PBEsol": 2.17, "RPBE": 1.76, "optB86b-vdW": 2.04}, "activation energy with equilibrium vacancies, eV": {"r²SCAN": 3.46, "PBEsol": 3.95, "RPBE": 3.26, "optB86b-vdW": 3.67}, "binding energy of the lowest pair, eV": {"r²SCAN": 0.03, "PBEsol": 0.05, "RPBE": 0.04, "optB86b-vdW": 0.04}, "activation energy at a fixed concentration of vacancies, eV": {"r²SCAN": 1.62, "PBEsol": 1.79, "RPBE": 1.5, "optB86b-vdW": 1.63}, "r²SCAN binding energy of a pair 4.66 Å apart, eV": 0.03, "the path's highest hop that moves the guest": {"in which": "the guest moves 2.58 Å", "its top over the lowest pair, eV": {"r²SCAN": 0.91, "PBEsol": 1.03, "RPBE": 0.86, "optB86b-vdW": 0.93}}, "directions": "That barrier is for travel in all three dimensions.", "agreement": "r²SCAN, PBEsol, RPBE and optB86b-vdW put the migration barrier from 1.54 to 1.84 eV, a spread of 18% of r²SCAN's value."}, "rates": {"about": "Each is log₁₀ of a rate in s⁻¹, as ν exp(−E/kT) with that functional's energy. ν is 3.2 THz, the frequency in a sine-shaped well of the limiting hop's r²SCAN height, length and mass. That leaves out the entropy and the number of equivalent hops, which can add two or more decades, and an error of 0.1 eV is 0.75 decades at 400 °C.", "one pair's passages over the highest saddle": {"100 °C": {"r²SCAN": -9.7, "PBEsol": -12.3, "RPBE": -8.4, "optB86b-vdW": -10.0}, "400 °C": {"r²SCAN": 0.2, "PBEsol": -1.3, "RPBE": 0.9, "optB86b-vdW": 0.0}, "800 °C": {"r²SCAN": 4.8, "PBEsol": 3.9, "RPBE": 5.3, "optB86b-vdW": 4.7}}, "one guest atom's, with equilibrium vacancies": {"100 °C": {"r²SCAN": -34.2, "PBEsol": -40.9, "RPBE": -31.5, "optB86b-vdW": -37.1}, "400 °C": {"r²SCAN": -13.4, "PBEsol": -17.1, "RPBE": -11.9, "optB86b-vdW": -15.0}, "800 °C": {"r²SCAN": -3.7, "PBEsol": -6.1, "RPBE": -2.8, "optB86b-vdW": -4.7}}}, "the lowest form, in r²SCAN": {"form": "The guest is on a site of Rh, 0.01 Å from its centre. Empty site: Rh (4.7 Å from the guest).", "guest's nearest atoms' distances, Å": {"Rh": [2.67, 2.67, 2.68, 2.68, 2.68, 2.68, 2.68, 2.68, 2.69, 2.69, 2.7, 2.7]}, "guest's Bader charge, e": 0.23, "guest's Bader volume, Å³": 10.6, "guest's moment, μB": 0.0, "relaxation volume, Å³": -6.5, "atoms around the guest (x y z from it, Å)": "Rh 1.89 -0.01 -1.89; Rh -1.89 -0.01 1.89; Rh -1.89 -0.01 -1.89; Rh 0.00 -1.90 1.90; Rh 1.90 -1.90 0.00; Rh -1.89 1.90 0.00; Rh 0.00 1.90 -1.89; Rh 1.90 0.00 1.90; Rh 1.90 1.90 0.00; Rh 0.00 1.90 1.90; Rh -1.89 -1.93 -0.03; Rh -0.03 -1.93 -1.89"}, "the highest saddle, in r²SCAN": {"on a hop in which": "an atom of Rh moves 2.62 Å", "that atom's nearest atoms' distances, Å": {"Cu": [2.42], "Rh": [2.43, 2.48, 2.5, 2.84, 2.84, 2.99, 2.99]}, "guest's nearest atoms' distances, Å": {"Rh": [2.42, 2.55, 2.55, 2.61, 2.63, 2.63, 2.68, 2.68, 2.71, 2.71, 2.84]}, "guest's Bader charge, e": 0.19, "guest's Bader volume, Å³": 10.6, "guest's moment, μB": 0.0, "relaxation volume, Å³": -4.1, "atoms around the guest (x y z from it, Å)": "Rh -2.00 -0.97 -0.97; Rh 1.75 1.86 -0.06; Rh 1.75 -0.06 1.86; Rh -0.17 1.84 1.84; Rh 1.73 -0.06 -1.98; Rh 1.73 -1.98 -0.06; Rh -0.20 1.80 -1.97; Rh -0.20 -1.97 1.80; Rh -2.07 1.74 -0.12; Rh -2.07 -0.12 1.74; Rh -0.06 -2.01 -2.01"}, "path": {"about": "Energies here are r²SCAN's with the quicker settings, over form A, which is the lowest with the final ones. These hops can be repeated without end, and each round advances the guest by 1.34 Å along [1 0 1] on average.", "forms": {"A": {"energy, eV": 0.0, "form": "The guest is on a site of Rh, 0.01 Å from its centre. Empty site: Rh (4.7 Å from the guest)."}, "B": {"energy, eV": 0.03, "form": "The guest is on a site of Rh, 0.05 Å from its centre. Empty site: Rh (2.6 Å from the guest)."}}, "hops": [{"from": "B", "to": "B", "in which": "an atom of Rh moves 2.62 Å", "top, eV": 1.53}, {"from": "B", "to": "B", "in which": "the guest moves 2.58 Å", "top, eV": 0.87}]}, "run_times": ["r²SCAN relaxation of the perfect supercell, in our DFT code (108 atoms): 53 s on 16 vCPUs (AMD EPYC).", "r²SCAN single points at the full cutoff, on the fine mesh with a search for lower electronic states, and on the coarse mesh, in our DFT code, 7 runs (107 to 108 atoms): 690 to 1,222 s each on 16 vCPUs (AMD EPYC, Intel Xeon).", "single points in PBEsol, RPBE, optB86b-vdW, in our DFT code, 4 runs (107 to 108 atoms): 174 to 774 s each on 8 vCPUs (AMD EPYC).", "relaxations of a reference crystal or molecule in each functional, in our DFT code, 4 runs (1 atoms): 6 to 12 s each on 8 vCPUs (AMD EPYC).", "a search for forms and paths with the learned potential PET-OMat-S 1.0, which only proposes structures (107 atoms): 270 s on 8 vCPUs (AMD EPYC).", "a stretch of the search for the lowest path, which is many r²SCAN relaxations and elastic bands, in our DFT code (107 atoms): 916 s on 16 vCPUs (AMD EPYC).", "a search for single sites' forms with the learned potential PET-OMat-S 1.0, which only proposes structures, 2 runs (107 to 108 atoms): 39 to 76 s each on 4 vCPUs (Intel Xeon).", "r²SCAN relaxations of one site, in our DFT code, 2 runs (107 to 108 atoms): 50 to 56 s each on 8 vCPUs (AMD EPYC)."]}